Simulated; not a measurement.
{"formula": "Ca2RhN2", "space_group": "I4/mmm", "property": "plasma frequency and Fermi velocity", "method": {"name": "r²SCAN", "program": "The DFT code and BoltzTraP2 26.3.1", "known_error": "In our tests on 28 metals, its plasma frequencies missed the measured ones by 13% in the median and were mostly too high, most of all in the magnets Fe and FeSn, at 1.7 and 2.6 times the measured."}, "notes": ["BoltzTraP2 interpolated the bands from 140 irreducible k-points. The sums over the Fermi surface are at 300 K, without spin–orbit coupling. The plasma frequency is Drude's, unscreened. All electrons are taken to have one mean free path λ, which isn't calculated. Correlations that make electrons heavier are left out.", "These are the figures of the magnetic order that is given, and can change much with that order.", "The remaining notes are on the crystal's structure and ground state.", "r²SCAN can give a metal moments that are too large, or that the real one lacks, and can choose the wrong order."], "caution": "The crystal's structure or ground state is in some doubt; see the notes after the results.", "structure": {"cell": {"a": 3.581, "c": 12.352}, "sites": [["Ca", "4e", 0, 0, 0.3491], ["Rh", "2a", 0, 0, 0], ["N", "4e", 0, 0, 0.1507]], "relaxed_in": "r²SCAN", "starting_structure": "a calculated one, made by putting other elements into a structure from the Materials Project or the Crystallography Open Database and relaxing it with the learned potential PET-OMat"}, "values": {"plasma_frequency_eV": 2.36, "rms_fermi_velocity_1e5_m_per_s": 2.5, "resistivity_times_mean_free_path_1e-16_ohm_m2": 25.2, "lowest_plasma_frequency_eV": 1.65, "highest_plasma_frequency_eV": 2.64, "resistivity_times_mean_free_path_along_best_axis_1e-16_ohm_m2": 21.6, "resistivity_times_mean_free_path_along_worst_axis_1e-16_ohm_m2": 38.0}, "ground_state": {"method": "r²SCAN", "program": "dft", "energy_above_hull_meV_per_atom": 55, "magnetic_order": "antiferromagnetic"}, "notes_on_the_results": {"notes": ["The plasma frequency is 2.64 eV in the ab plane and 1.65 along c, with a root mean square of 2.36. On their own k-mesh, these sums have 0.54 states per eV and atom at the Fermi level.", "The resistivity times λ is 21.6 × 10⁻¹⁶ Ω m² in the ab plane and 38.0 along c, with a harmonic mean of 25.2.", "The remaining notes are on the crystal's structure and ground state.", "The Rh ions lie on a symmetry axis and, by a rough count from the net moment, may have their d level partly filled. Uniform strains that split it led to no clearly lower state, but no run started from a Jahn–Teller distortion that alternates from ion to ion. So r²SCAN could have missed a gap that needs such a distortion, or an order of the orbitals or charges.", "The ground state leaves out spin–orbit coupling, which is strong on Rh, and can change or remove the moments, and with them the order and any gap."]}, "run_times": {"this_property": ["r²SCAN single point with band energies, 3 runs (10 atoms, 600 k-points, spin-polarised): from 15 s (bands at 140 k-points) to 29 s (bands at 320 k-points) on 16 vCPUs (AMD EPYC), summing to 61 s.", "BoltzTraP2, band interpolation and Boltzmann transport, 2 runs (10 atoms, 10 bands): 4 s (60 irreducible k-points) and 4 s (140 irreducible k-points) on 4 vCPUs (AMD EPYC).", "Together these used 17 vCPU-minutes."]}}